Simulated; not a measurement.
{"formula": "Ti3Zn2N", "space_group": "P4_132", "property": "orbital make-up of the electronic states", "method": {"name": "r²SCAN, with Löwdin's projections of the states", "program": "our DFT code", "known_error": "In our tests on 61 crystals, our DFT code and VASP agreed within 0.05 eV on a centre and 1 point on a share nine times in ten, but another choice of orbitals often changes a share by 10 to 60% of itself, and typically moves a centre by 0.1 eV, or by 0.3 for an early metal's d and 0.7 for a metal's p."}, "notes": ["Our DFT code projects the states on free atoms' orbitals, made orthogonal by Löwdin's method, and our own script averages over energy, so counts and shares are approximate.", "A shell's centre is the mean energy of the middle 80% of its filled states, over all its element's atoms, and its marks are the means around their 10% and 90% points. Its count includes its share of the bonds, so a formally empty shell has one too.", "What a shell has below the lowest energy that is counted, as in the 2s bands of N, O and F, is left out, so its count can be short.", "In our tests against measurement (in arXiv:1505.05245 and arXiv:2007.11150), r²SCAN put the d states of Zn and Cd 1.6 to 3.2 eV too high.", "Energies are from the Fermi level, and states are counted down to −12 eV, or −17 for Zn 3d. A shell may have gaps between its marks, so its centre is a mean and needn't be a level. Weight in a distant band can pull a mark far out, and the centre too.", "Densities of states are of both spins, and are converged to about 5%, except beside narrow peaks and in dips. Those at the Fermi level are averaged over about 0.1 eV, so beside a steep edge they take in its tail.", "The rest of the states lies in shells that aren't named, such as most elements' outer s, or in no orbital, as between the atoms. Most metals' empty p shells aren't projected on, so their neighbours' counts and shares take in part of that weight.", "The remaining notes are on the crystal's structure and ground state.", "r²SCAN can give a metal moments that are too large, or that the real one lacks, and can choose the wrong order."], "values": {"filled_shells": {"Ti 3d": {"electrons_per_atom": 2.9, "centre_eV": -1.85, "lower_mark_eV": -5.4, "upper_mark_eV": -0.3}, "Zn 3d": {"electrons_per_atom": 9.9, "centre_eV": -7.3, "lower_mark_eV": -7.7, "upper_mark_eV": -6.8}, "N 2p": {"electrons_per_atom": 4.2, "centre_eV": -4.77, "lower_mark_eV": -6.1, "upper_mark_eV": -3.4}}, "states_at_the_fermi_level_per_eV_per_atom": 0.74, "mean_states_per_eV_per_atom_in_ranges_from_the_fermi_level": {"−1.5 to 0 eV": 0.73, "−0.3 to 0 eV": 0.51, "0 to 0.3 eV": 0.53, "0 to 1.5 eV": 0.56}, "shares_at_the_fermi_level_percent": {"Ti 3d": 85, "Zn 3d": 1, "N 2p": 1, "the rest": 13}, "states_at_the_fermi_level_per_eV_per_atom_of_its_element": {"Ti 3d": 1.26, "Zn 3d": 0.027, "N 2p": 0.05}}, "structure": {"cell": {"a": 6.825}, "sites": [["Ti", "12d", 0.125, 0.2098, 0.4598], ["Zn", "8c", 0.0732, 0.0732, 0.0732], ["N", "4a", 0.375, 0.375, 0.375]], "relaxed_in": "r²SCAN", "starting_structure": "a calculated one from the Alexandria database"}, "ground_state": {"method": "r²SCAN", "program": "our DFT code", "energy_above_hull_meV_per_atom": 48, "magnetic_order": "ferromagnetic"}, "notes_on_the_results": {"notes": ["Within 1.5 eV of the Fermi level the density of states, per eV and atom and averaged over about 0.1 eV, is highest (0.99) at −0.85 eV. It stays above half of that from −1.63 to −0.33 eV, which reaches beyond those 1.5 eV. Within 1.5 eV of the Fermi level it is lowest (0.38) at −0.20 eV."]}, "run_times": {"this_property": ["Our DFT code, r²SCAN single point with density of states (24 atoms, 5×5×5 k-mesh, 10×10×10 k-mesh for the density of states, spin-polarised): 88 s on 16 vCPUs (AMD EPYC)."]}}